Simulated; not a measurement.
{"formula": "LiTaO3", "space_group": "P2_13", "property": "relaxed structure and formation energy", "method": {"name": "r²SCAN", "program": "dft", "known_error": "On oxides and halides in our tests, it missed measured formation enthalpies by 0.07 eV per atom and volumes by 1% on average. Its competing phases and elements may have used any of our builds. Put on one zero, their energies agreed within 0.13 meV per atom in nine of ten, but about one magnetic run in fifty ended in another state."}, "notes": ["A learned potential took the relaxation's first steps, and DFT finished it. No distortion of lower symmetry was looked for, except any that an order of spins or orbitals brings, so the crystal may be unstable against one.", "The values with spin–orbit coupling rest on a further run, with no atom moved. All the others leave it out.", "The hull is built from a list of measured and predicted phases of these elements, in the same method. Most of those were relaxed by a learned potential and then loosely by DFT, which in a few left the potential's cell as it was.", "In our tests the cohesive energies of 22 transition metals missed by 0.4 eV per atom on average, and a compound carries its elements' errors in proportion.", "The formation energy is relative to bcc Li, bcc Ta and O₂ molecules.", "In a wide-gap oxide of Ti, V, Nb, Ta, Mo or W, the gap in r²SCAN is typically 0 to 15% below the measured edge of absorption, by our tests."], "values": {"formation_energy_eV_per_atom": -2.898, "energy_above_hull_meV_per_atom": 48, "cohesive_energy_eV_per_atom": 6.51, "band_gap_eV": 4.11, "gap_is_direct": false, "least_direct_gap_eV": 4.24, "density_g_per_cm3": 7.34, "volume_Å3_per_atom": 10.67, "magnetic_order": "none", "formation_energy_with_spin_orbit_eV_per_atom": -2.895, "band_gap_with_spin_orbit_eV": 4.03, "least_direct_gap_with_spin_orbit_eV": 4.14, "dimensions_of_bonding": 3, "is_polar": false, "nearest_neighbours_Å": {"Ta–O": 1.94, "Li–O": 2.03}, "neighbours": {"Li": "6 O (3 at 2.03 and 3 at 2.29 Å)", "Ta": "6 O (3 at 1.94 and 3 at 2.03 Å)", "O": "2 Ta at 1.94 and 2.03 Å and 2 Li at 2.03 and 2.29 Å"}, "shortest_distances_of_other_pairs_Å": {"Li–Ta": 3.02, "Li–Li": 3.66, "Ta–Ta": 3.72}, "lowest_mixture_of_other_formulas": [{"formula": "LiTa3O8", "space_group": "C2/c", "share_of_atoms": 0.6, "formation_energy_eV_per_atom": -3.04, "structure_is_from": "the Materials Project"}, {"formula": "Li3TaO4", "space_group": "C2/c", "share_of_atoms": 0.4, "formation_energy_eV_per_atom": -2.71, "structure_is_from": "the Materials Project"}], "energy_above_that_mixture_meV_per_atom": 10}, "measured": ["Measured on LiTaO3 (R3c): band gap 4.5 eV (UV absorption edge).", "Measured on LiTaO3 (R3c): band gap 4.7 eV.", "Measured on LiTaO3 (R3c): density 7450 kg/m³ (single crystal, trigonal 3m).", "Measured on LiTaO3 (trigonal, R3c): density 7.454 g/cm³ (298 K, X-ray density).", "Measured on LiTaO3 (3m, R3c): density 7.45 g/cm³ (single crystal).", "Measured on LiTaO3 (rhombohedral, R3c): formation enthalpy -1416 kJ/mol (powder, 298 K, oxide melt solution calorimetry with thermochemical cycle).", "Measured on LiTaO3 (R3c): smallest direct gap 4.9 eV (298 K).", "Measured on LiTaO3 (R3c): volume 10.57 Å³/atom (293 K, diffraction).", "Measured on LiTaO3 (R3c): volume 10.56 Å³/atom (diffraction)."], "structure": {"cell": {"a": 5.975}, "sites": [["Li", "4a", 0.3757, 0.3757, 0.3757], ["Ta", "4a", 0.084, 0.084, 0.084], ["O", "12b", 0.0061, 0.2781, 0.3512]], "relaxed_in": "r²SCAN", "before_relaxation": {"source": "a calculated one from the Alexandria database", "space_group": "P2_13", "cell": {"a": 6.049}, "sites": [["Li", "4a", 0.3747, 0.3747, 0.3747], ["Ta", "4a", 0.0843, 0.0843, 0.0843], ["O", "12b", 0.0069, 0.2809, 0.3491]]}}, "notes_on_the_results": {"notes": ["Through its 6 O, Li shares a face with 1 Ta, edges with 3 Ta, and corners with 6 Li (Li–O–Li 116°) and 3 Ta. Through its 6 O, Ta shares a face with 1 Li, edges with 3 Li, and corners with 3 Li and 6 Ta (Ta–O–Ta 139°).", "The crystal lies 48 meV per atom above another structure of this formula, a measured one (COD 2101846) in space group R3c. That structure has a formation energy of −2.946 eV per atom and 10.5 Å³ per atom, and is listed with 10 atoms in its primitive cell. On its own mesh of k-points, that structure's gap is 4.4 eV in r²SCAN.", "No moments survive from a start with parallel spins.", "The band gap is indirect, from a point near k = (0.36, 0, 0.35) to a point near k = (0.18, 0, 0). The least direct gap lies at a point near k = (0.26, 0, 0.18). Here k is in the reciprocal axes of the conventional cell."]}, "run_times": {"relaxation_and_ground_state": ["The learned potential PET-MAD, first guess at the structure, which DFT may not use (20 atoms): 13 s on 4 vCPUs (AMD EPYC).", "r²SCAN single point, 3 runs (20 atoms): from 6 s (32 k-points) to 20 s (250 k-points) on 4 vCPUs (AMD EPYC), summing to 37 s.", "r²SCAN relaxation (20 atoms, 54 k-points, 6 steps): 12 s on 4 vCPUs (AMD EPYC).", "r²SCAN single point with band energies, 3 runs (20 atoms, 54 k-points): from 14 s (bands at 20 k-points) to 18 s (bands at 32 k-points) on 4 vCPUs (AMD EPYC), summing to 48 s.", "r²SCAN+SOC single point with band energies, 2 runs (20 atoms, 32 k-points, bands at 11 k-points): 7 to 9 s each on 16 vCPUs (AMD EPYC).", "Together these used 12 vCPU-minutes."]}}